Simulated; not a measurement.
{"formula": "MnNiRh6", "space_group": "P4/mmm", "property": "magnetocrystalline anisotropy and orbital moments", "method": {"name": "r²SCAN with spin–orbit coupling, in the projected form, by second variation, summed by tetrahedra", "program": "dft", "known_error": "On 20 ferromagnetic metals in our tests, given their measured structures and orders, it had the measured easy direction for 16 and the anisotropy constant within a factor of two for 10, but another order can reverse its sign. r²SCAN has no unique form for spins that can tilt. On 60 random magnets with small cells, in the DFT code but with smearing, older PAW data and coarser k-meshes, the spin–orbit part in its multicollinear form, which we trust less, differed from the projected form's by a median of 21%, and had the other sign for 6. In the projected form, second variation came within 10% of self-consistent runs for 56 of the 58 of those that had both."}, "notes": ["In the calculated order, spins are opposed in all of the Mn–Mn pairs at 3.77 Å and in all of the Ni–Ni pairs at 3.77 Å. The real crystal's pattern can be another.", "The anisotropy is for 0 K, and includes the dipolar energy. We haven't tested the orbital moments against measurements.", "An element's sites are numbered as they come in the structure.", "The remaining notes are on the crystal's structure and ground state.", "r²SCAN can give a metal moments that are too large, or that the real one lacks, and can choose the wrong order."], "values": {"anisotropy_constant_MJ_per_m3": -0.46, "anisotropy_energy_meV_per_magnetic_atom": -0.15, "easy_plane_at_right_angles_to": "c", "direction_is_clear_of_the_k_point_error": true, "orbital_moments_μB": {"spins along c": {"Mn": 0.023, "Ni": 0.059, "Rh1": -0.001}, "spins along a": {"Mn": 0.029, "Ni": 0.061, "Rh1": 0.002}}}, "structure": {"cell": {"a": 5.334, "c": 3.765}, "sites": [["Mn", "1a", 0, 0, 0], ["Ni", "1c", 0.5, 0.5, 0], ["Rh", "2f", 0, 0.5, 0], ["Rh", "4k", 0.2528, 0.2528, 0.5]], "relaxed_in": "r²SCAN", "starting_structure": "a calculated one from the Alexandria database"}, "ground_state": {"method": "r²SCAN", "program": "dft", "energy_above_hull_meV_per_atom": 36, "magnetic_order": "antiferromagnetic"}, "notes_on_the_results": {"notes": ["Spin–orbit coupling is added to the collinear state by second variation. In r²SCAN the spin moments within atomic spheres are Mn ±3.67, Ni ±1.02, Rh1 ±0.17 μB. The magnetic atoms are taken to be those of Mn and Ni.", "The spins lie in the plane at right angles to c. Along c they cost 0.154 meV per magnetic atom more, so K = −0.46 MJ/m³, to within about 0.06 from the k-points and how they are summed.", "In meV per magnetic atom, the energy along a less that along c is made of −0.102 from spin–orbit coupling in second variation with smearing, −0.004 from removing the smearing and −0.047 from the dipolar fields between the atoms (without a sample's shape). Half the change in each element's spin–orbit energy is Mn +0.018, Ni +0.017, Rh −0.126. That splits what two elements cause together equally between them, and would add up to the first part if second order were exact.", "Orbital moments are means over a site's atoms, projected on orthogonalised (Löwdin) atomic orbitals, in second variation, and positive where parallel to the atom's spin.", "The dipolar part is summed over the spin density of the run without spin–orbit coupling. It leaves out each atom's field on itself, taking an atom to be all the points that lie nearest to it.", "In its projected form, r²SCAN sees the spin density only along the direction that is being tested, so a tilt of the spins away from that direction has no exchange field.", "The finest k-mesh has 1,960 points. The directions' energies are summed on it by tetrahedra, which have no smearing but converge more slowly with the k-mesh. The density, the spin and orbital moments and the elements' shares have a Gaussian smearing of 0.1 eV. The PAW data and the cutoff, of 528 eV, are the defaults of the DFT code."]}, "run_times": {"this_property": ["r²SCAN single point (16 atoms, 245 k-points, spin-polarised): 31 s on 8 vCPUs (Intel Xeon).", "NumPy and SciPy, dipolar sum over the spin density: 7 s on 8 vCPUs (Intel Xeon).", "r²SCAN single point with force-theorem magnetic anisotropy, continued from the converged state (16 atoms, 245 k-points, 1,960-point k-mesh for the non-self-consistent bands, spin-polarised): 5.7 min on 8 vCPUs (Intel Xeon).", "Together these used 51 vCPU-minutes."]}}